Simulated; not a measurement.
{"series": "On bare wurtzite ZnO(10-10), one Zn atom takes 1 of an anionic ligand", "what_changes": "the ligand", "about": "These values are gathered from the members' own records, and the series may have further members that aren't given here. A pair of members is compared in the methods that have both. The methods disagree on it if two put it in opposite orders, each by more than any stated margin, and it's otherwise too close to tell if one is within that margin. Signs are counted likewise. A percentage is null where the mean size is within the margin. Agreement between methods doesn't show that they're right.", "quantities": [{"quantity": "the energy to take up the last ligand from its acid, in eV", "methods_and_checks": ["A model of a step in thermal atomic layer etching. Materials and reagents are varied systematically, so this pair needn't be a known or workable etch. Each value is the energy of its equation's right side less the left, so a large positive one is a very unfavourable step. What isn't in square brackets is a gas. Each gas is the one written molecule, though some would condense or form dimers, as those of Al and Ga do strongly. Plane-wave PAW DFT, with no zero-point terms. Learned potentials proposed the structures, r²SCAN+rVV10 converged them, and any other method is a single point on those. RPBE has no dispersion term, so can put a state that dispersion binds, as it does a large adsorbed molecule, far too high. This sort missed our check against whether acetylacetone etches oxide powders continuously, a little or not at all, which tests only an order. Over 9 cases, the energy of an atom's whole removal from one flat face in r²SCAN+rVV10 put 7 of 20 like pairs (35%) in the measured order, where the mark was 75% and chance gives 50%. So these energies alone don't tell which oxides an acid etches. No other acid was tested. Split afterwards, 4 of 6 pairs of one valence were right, but only 3 of the other 14. The likely reason is that these energies lack the entropy of the gas that is used up, and so favour a metal that takes more ligands. With two or more ligands on the atom, one search alone can miss a far lower form. "], "members": [{"member": "CF₃COO", "note": "[surface] + CF₃COOH → [Zn with 1 CF₃COO, 1 H].", "r²SCAN+rVV10": -2.52, "HSE06-D3(BJ)": -2.48, "rev-vdW-DF2": -2.2, "RPBE": -1.63, "ωB97M-V": -2.56}, {"member": "CH₃COO", "note": "[surface] + CH₃COOH → [Zn with 1 CH₃COO, 1 H].", "r²SCAN+rVV10": -2.38, "HSE06-D3(BJ)": -2.33, "rev-vdW-DF2": -2.08, "RPBE": -1.5, "ωB97M-V": -2.41}, {"member": "HCOO", "note": "[surface] + HCOOH → [Zn with 1 HCOO, 1 H].", "r²SCAN+rVV10": -2.39, "HSE06-D3(BJ)": -2.33, "rev-vdW-DF2": -2.09, "RPBE": -1.56, "ωB97M-V": -2.41}, {"member": "Me₂amd", "note": "[surface] + H(Me₂amd) → [Zn with 1 Me₂amd, 1 H]. Me₂amd is N,N'-dimethylacetamidinate.", "r²SCAN+rVV10": -2.41, "HSE06-D3(BJ)": -2.35, "rev-vdW-DF2": -2.13, "RPBE": -1.06}, {"member": "OCH₃", "note": "[surface] + CH₃OH → [Zn with 1 OCH₃, 1 H]. With 1 OCH₃, 1 of the surface's own O has changed site. That state's energy includes this, on which the methods can differ much.", "r²SCAN+rVV10": -1.39, "HSE06-D3(BJ)": -1.25, "rev-vdW-DF2": -1.22, "RPBE": -0.63, "ωB97M-V": -1.42}, {"member": "OiPr", "note": "[surface] + iPrOH → [Zn with 1 OiPr, 1 H]. OiPr is isopropoxide.", "r²SCAN+rVV10": -1.49, "HSE06-D3(BJ)": -1.4, "rev-vdW-DF2": -1.31, "RPBE": -0.64, "ωB97M-V": -1.52}, {"member": "SCH₃", "note": "[surface] + CH₃SH → [Zn with 1 SCH₃, 1 H].", "r²SCAN+rVV10": -2.03, "HSE06-D3(BJ)": -2.09, "rev-vdW-DF2": -1.86, "RPBE": -1.32, "ωB97M-V": -2.03}, {"member": "acac", "note": "[surface] + Hacac → [Zn with 1 acac, 1 H]. acac is acetylacetonate.", "r²SCAN+rVV10": -2.41, "HSE06-D3(BJ)": -2.34, "rev-vdW-DF2": -2.06, "RPBE": -1.08, "ωB97M-V": -2.51}, {"member": "acnac", "note": "[surface] + Hacnac → [Zn with 1 acnac, 1 H]. acnac is 4-iminopent-2-en-2-olate.", "r²SCAN+rVV10": -2.2, "HSE06-D3(BJ)": -2.12, "rev-vdW-DF2": -1.87, "RPBE": -0.91, "ωB97M-V": -2.23}, {"member": "dmae", "note": "[surface] + Hdmae → [Zn with 1 dmae, 1 H]. With 1 dmae, 1 of the surface's own O has changed site. That state's energy includes this, on which the methods can differ much. dmae is 2-dimethylaminoethoxide.", "r²SCAN+rVV10": -2.59, "HSE06-D3(BJ)": -2.44, "rev-vdW-DF2": -2.26, "RPBE": -0.95, "ωB97M-V": -2.64}, {"member": "hfac", "note": "[surface] + Hhfac → [Zn with 1 hfac, 1 H]. hfac is hexafluoroacetylacetonate.", "r²SCAN+rVV10": -2.63, "HSE06-D3(BJ)": -2.46, "rev-vdW-DF2": -2.17, "RPBE": -1.02, "ωB97M-V": -2.72}, {"member": "tfac", "note": "[surface] + Htfac → [Zn with 1 tfac, 1 H]. tfac is trifluoroacetylacetonate.", "r²SCAN+rVV10": -2.49, "HSE06-D3(BJ)": -2.36, "rev-vdW-DF2": -2.06, "RPBE": -0.97, "ωB97M-V": -2.6}], "agreement": {"margin": 0.03, "all methods but RPBE": {"on_each_member's_sign": {"agree": 12, "disagree": 0}, "on_each_pair's_order": {"agree": 51, "disagree": 4, "too_close_to_tell": 11}}, "all methods": {"on_each_member's_sign": {"agree": 12, "disagree": 0}, "on_each_pair's_order": {"agree": 36, "disagree": 26, "too_close_to_tell": 4}}, "HSE06-D3(BJ) against r²SCAN+rVV10": {"on_each_member's_sign": {"agree": 12, "disagree": 0}, "on_each_pair's_order": {"agree": 51, "disagree": 1, "too_close_to_tell": 14}, "mean_difference": 0.0817, "mean_absolute_difference_as_percent_of_the_mean_size": 4.1, "mean_absolute_difference_in_changes_between_members_as_percent_of_their_mean_size": 16.1}, "rev-vdW-DF2 against r²SCAN+rVV10": {"on_each_member's_sign": {"agree": 12, "disagree": 0}, "on_each_pair's_order": {"agree": 52, "disagree": 2, "too_close_to_tell": 12}, "mean_difference": 0.302, "mean_absolute_difference_as_percent_of_the_mean_size": 13.4, "mean_absolute_difference_in_changes_between_members_as_percent_of_their_mean_size": 24.8}, "ωB97M-V against r²SCAN+rVV10": {"on_each_member's_sign": {"agree": 11, "disagree": 0}, "on_each_pair's_order": {"agree": 51, "disagree": 0, "too_close_to_tell": 4}, "mean_difference": -0.0482, "mean_absolute_difference_as_percent_of_the_mean_size": 2.2, "mean_absolute_difference_in_changes_between_members_as_percent_of_their_mean_size": 8.7}, "RPBE against r²SCAN+rVV10": {"on_each_member's_sign": {"agree": 12, "disagree": 0}, "on_each_pair's_order": {"agree": 37, "disagree": 20, "too_close_to_tell": 9}, "mean_difference": 1.14, "mean_absolute_difference_as_percent_of_the_mean_size": 50.7, "mean_absolute_difference_in_changes_between_members_as_percent_of_their_mean_size": 94.5}}}]}